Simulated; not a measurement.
{"formula": "Rb4YPu3O12", "space_group": "I4/mmm", "property": "magnetic ground state among collinear orders", "method": {"name": "r²SCAN", "program": "dft", "known_error": "On compounds of Ce, Yb and the actinides in our tests, it told rightly whether a magnet has a net moment or is an antiferromagnet in 29 of 41, and gave moments to 30 of 43 that have no magnetic order."}, "notes": ["The moments are spins alone, and a site's is that within a sphere whose radius is about 0.4 of its atom's shortest bond.", "A label such as Pu1 counts that element's sites, in the structure's order.", "The values with spin–orbit coupling rest on a further run, with no atom moved and the spins started along c. All the others leave it out. A small change in an actinide's spin doesn't show that the coupling matters little.", "A partly filled 5f shell has several states in r²SCAN, and a calculation can end in one that is up to 0.1 eV per atom above the lowest, with another gap and another ranking of the magnetic orders. An order of the 5f electrons can distort a crystal far more here than it really does: in our tests it strained a cubic one by 3.5%.", "The moments on plutonium are the spins alone, without the orbital moment, which opposes the spin and is usually as large or larger. The real moments on plutonium, and their order, may be quite different, or they may vanish.", "r²SCAN puts the filled 5f levels of plutonium too high and the empty ones too low, so the real gap may be much wider than r²SCAN's, as it was by 1.5 to 2 eV in our tests of three dioxides.", "The ground state's two gaps alone don't show whether spin–orbit coupling has inverted the bands.", "With spin–orbit coupling a gap in r²SCAN is usually too narrow, unless the bands are inverted, so it needn't be nearer the real one than the gap without."], "caution": "Some of these results are doubtful; see the notes after them.", "structure": {"cell": {"a": 8.605, "c": 8.596}, "sites": [["Rb", "8f", 0.25, 0.25, 0.25], ["Y", "2a", 0, 0, 0], ["Pu", "2b", 0, 0, 0.5], ["Pu", "4c", 0, 0.5, 0], ["O", "4d", 0, 0.5, 0.25], ["O", "4e", 0, 0, 0.2634], ["O", "8i", 0.268, 0, 0], ["O", "8j", 0.2676, 0.5, 0]], "relaxed_in": "r²SCAN", "starting_structure": "a calculated one from the Alexandria database"}, "values": {"magnetic_order": "ferrimagnetic", "kind_of_order_is_decided_in_this_method": true, "net_moment_μB_per_formula_unit": 5.0, "magnetisation_T": 0.18, "site_moments_μB": {"Pu1": -1.01, "Pu2": 2.75, "O1": -0.12, "O4": 0.04, "O2": 0.05, "O3": -0.14}, "with_spin_orbit": {"sizes_of_spin_moments_μB": {"Pu": {"from": 0.89, "to": 2.55}}, "net_spin_moment_μB_per_formula_unit": 4.72}, "without_it_on_the_same_k_points": {"sizes_of_spin_moments_μB": {"Pu": {"from": 1.01, "to": 2.75}}, "net_spin_moment_μB_per_formula_unit": 5.0}, "list_of_orders": [{"order": "the ground state's order (spins opposed in none of the Pu2–Pu2 pairs at 4.30 Å and all of the Pu1–Pu2 pairs at 4.30 Å)", "energy_meV_per_magnetic_atom": -1.3}, {"order": "parallel spins", "energy_meV_per_magnetic_atom": 0}, {"order": "spins opposed in none of the Pu2–Pu2 pairs at 4.30 Å and half of the Pu1–Pu2 pairs at 4.30 Å", "energy_meV_per_magnetic_atom": 1.3}, {"order": "spins opposed in all of the Pu2–Pu2 pairs at 4.30 Å and all of the Pu1–Pu2 pairs at 4.30 Å", "energy_meV_per_magnetic_atom": 11.1}]}, "ground_state": {"method": "r²SCAN", "program": "dft", "energy_above_hull_meV_per_atom": 38}, "notes_on_the_results": {"notes": ["By their coarse meshes of k-points, the list's energies can be several meV off.", "The crystal's relaxation began in space group Im-3m with 20 atoms in the primitive cell, and didn't keep that symmetry.", "Spins are opposed in all of the Pu1–Pu2 pairs at 4.30 Å and in all at 6.08 Å. The pairs that O bridges at over 140° are Pu–O–Pu at 4.30 Å (180°), 2/3 opposed.", "This is the lowest state found from 20 collinear starts. The list's distances and energies, per Pu, are from rougher runs with fewer k-points, on one structure close to the final one. With the two compared states relaxed and with the full k-points, this state lies 1.8 meV per Pu below parallel spins. The list leaves out further states, from +13.7 up.", "The starting structure's symmetry leaves electrons in a partly filled degenerate level, so strains that split it were tried too, and led to this state. Parallel spins weren't found with the same distortion, so the small difference between the two may hold more than a coupling of the spins.", "Spin–orbit coupling, which the search of orders leaves out, splits an f shell's levels by itself, so the real crystal may gain nothing by distorting."]}}